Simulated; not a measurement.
{"property": "core-level binding energies and their shifts (XPS)", "surface": "bare Cu(111)", "species": "Ti(OMe)4 (tetramethoxotitanium), adsorbed whole. 2 of its O are each bonded to 1 Cu of the surface; its Ti is bonded to 1 Cu of the surface.", "structure_from": "r²SCAN+rVV10 in our DFT code relaxed it, after a search with a learned potential. It's the lowest structure found in which the adsorbate stays whole, and its reactions, which may lead lower, weren't searched for. In that functional it lies at -1.25 eV from the clean slab and the free adsorbate.", "series": ["Core levels after adsorption of compounds of Ti on bare Cu(111), changing the ligands", "Core levels after adsorption of the compounds M(OMe)4 on bare Cu(111), changing the central atom M", "Core levels after adsorption of Ti(OMe)4 on the close-packed faces of bare metals, changing the metal", "Core levels after adsorption of Ti(OMe)4 on the metals, nitrides and oxides that meet in selective deposition, changing the surface"], "slab": "The slab was cut from the bulk crystal, with 4 atomic layers. The lowest 2 are held at the bulk's places. Here its cell has 64 Cu, Ti, 4 C, 4 O and 12 H in all, on 0.88 nm², which makes 1.14 of the added species per nm².", "definition": "A binding energy is the energy that takes one electron out of that atom's core shell, with the other electrons relaxed and the nuclei held, as in the main line of an X-ray photoelectron spectrum (XPS). It counts from the Fermi level. For a shift from a gas, the clean face's work function is added. A shift is this line less the other, so that a positive one is a higher binding energy. Its initial-state part is the change in the depth of the shell's Kohn–Sham level without a hole, and its final-state part is the rest, which is negative where the hole is better screened. Satellites, multiplets and vibrations are left out.", "method": "Plane-wave PAW DFT in VASP 6.6.1, in r²SCAN, RPBE and PBEsol, all on that one structure, with a cutoff of 450 eV, real-space projectors, Gaussian smearing of 0.15 eV, a shifted 4×4 mesh, and the Coulomb kernel cut off across the vacuum. The PAW files are Cu, Ti_sv, C, O and H. Each energy is the difference of two self-consistent total energies, with and without the hole (ΔSCF). The hole is spherical and has no spin, and the rest of the core is frozen. The runs have no spin. The electron goes to the Fermi level. Our own classical correction, for a charge and its mirror image with the calculated dipole, takes out the repulsion of the hole's periodic images. Charges are Bader's, from critic2, and count the hole's own. They're only a rough guide to a shift, since a hole makes its atom's basin swell, and the border between two atoms of one element moves easily. So a species' gain of Bader electrons overstates what the hole draws from the slab, most of all where its atom is bonded to the surface. A bond here is a distance within about 0.4 Å of the sum of two covalent radii.", "scale": "The calculation gives only differences, so each functional is made to match one measured line of each element, which no shift depends on: Ti 2p3/2 at 453.8 eV from the Fermi level in titanium (as given by the X-Ray Data Booklet); O 1s at 539.9 eV in H2O gas (as given by Ozaki et al., 2016); C 1s at 290.84 eV in CH4 gas (as given by Wang and Chong, 2025); Cu 2p3/2 at 932.7 eV from the Fermi level in copper (as given by the X-Ray Data Booklet).", "known_errors": "Our lab check was on faces of metals, clean and with atoms or small molecules. r²SCAN missed 19 measured shifts of the substrate's own top atoms by 0.07 eV on average, or 20% of their mean size (RPBE by 0.06 eV and PBEsol by 0.06 eV), and by 0.1 at most, and had the right sign in 15 of the 15 of 0.2 eV or more. It missed 34 binding energies by 0.20 eV on average, or 0.05% (RPBE by 0.26 eV and PBEsol by 0.27 eV), and by 0.7 at most. In a change of those from one species or surface to another it missed by 0.29 eV, or 23% of the changes' mean size. That met our own marks. It had no case like this one, with such a species on this sort of substrate, so these values' errors may be larger. A transition metal's own line in a compound is less sure: r²SCAN missed 6 measured shifts of Ti, Cr, Fe and Co between gases by 0.45 eV on average, or 18% (HSE06 by 0.30 eV). The scale of Ti is set in a metallic crystal, and carries over to other materials less well. On such scales r²SCAN's binding energies of gases were off from measurements by -0.1 to +0.1 eV for Sn, -1.2 to -0.3 eV for Ti, -1.1 to -0.3 eV for Cr, +0.3 to +0.4 eV for Fe and +0.2 to +0.9 eV for Co (at most 0.3%), and no other element was tested. A distance between such a line and another element's has that error too, and shifts between like compounds should be surer. On the molecules by which we chose the PAW files, r²SCAN's shifts differed on average from those of all-electron PySCF, whose whole core relaxes, by 0.09 eV for Ti (3%; 3 molecules; 0.10 eV in the final-state part alone), 0.03 eV for O (2%; 8 molecules; 0.05 eV in the final-state part alone), 0.05 eV for C (1%; 10 molecules; 0.03 eV in the final-state part alone) and 0.09 eV for Cu (16%; 3 molecules; 0.10 eV in the final-state part alone). In tests on Al, Cu or Ru, a line moved by 0.02 eV on average and 0.07 at most with the holes twice as far apart, at the same coverage (6 holes, in PBEsol); by 0.01 eV on average and 0.02 at most with a finer k-mesh (6 holes, in PBEsol); by 0.04 eV on average and 0.14 at most with a cutoff of 600 eV and exact projectors (6 holes, in r²SCAN). At the top of a tall species the holes' distance moved one by 0.11 eV. No thicker slab of a metal was tested. No shift of a surface species from a free molecule was checked against measurements, and such a one also has the error of the face's vacuum level. The lines are for this coverage, and include the field of the species in the other cells. In three PBEsol tests outside metals, a quarter of the coverage moved a line by 0.14 to 0.37 eV, or 14 to 27% of the species' change to the vacuum level. A line also depends on its structure: bonds 0.02 Å shorter moved one molecule's Hf 4f by 0.22 eV.", "substrate": {"about": "Its own lines are of a hole in a supercell of 64 atoms of the bulk crystal, at the slab's calculated lattice. The scales' crystals have lattices of their own, so even a pure metal's line can differ a little from the one that sets its scale.", "binding_energy_eV": {"Cu 2p3/2": {"r²SCAN": 932.8, "RPBE": 932.81, "PBEsol": 932.81}}, "clean_face's_work_function_eV": {"r²SCAN": 4.85, "RPBE": 4.61, "PBEsol": 4.92}, "work_function_with_the_species_in_r²SCAN_eV": 3.62}, "lines": [{"line": "Ti 2p3/2", "atom": "Ti1", "which_is": "Ti in Ti(OMe)4, bonded to 4 O, and to Cu of the surface", "atoms_like_it_with_itself": 1, "bond_lengths_ang": {"O": [1.77, 1.81, 1.86, 1.86], "surface Cu": [3.17]}, "height_over_the_clean_face's_outermost_heavy_atom_ang": 2.8, "doubt": "So cases with and without spin compare poorly.", "binding_energy_eV": {"RPBE": 456.1, "PBEsol": 456.05}, "shifts": [{"from": "free Ti(OMe)4's Ti bonded to 4 O", "eV": {"RPBE": -1.66, "PBEsol": -1.34}, "initial-state_part_in_r²SCAN_eV": 1.73, "final-state_part_in_r²SCAN_eV": -3.32}], "in_r²SCAN": {"bader_charge_without_and_with_the_hole_e": [2.19, 1.84], "species'_gain_of_bader_electrons_with_the_hole": 1.06, "correction_for_the_hole's_images_already_included_eV": 0.0}}, {"line": "O 1s", "atom": "O2", "which_is": "O in Ti(OMe)4, bonded to C and Ti, and to Cu of the surface", "atoms_like_it_with_itself": 2, "bond_lengths_ang": {"C": [1.42], "Ti": [1.86], "surface Cu": [2.11]}, "height_over_the_clean_face's_outermost_heavy_atom_ang": 2.2, "binding_energy_eV": {"r²SCAN": 531.63, "RPBE": 531.58, "PBEsol": 531.69}, "shifts": [{"from": "free Ti(OMe)4's O bonded to C and Ti", "eV": {"r²SCAN": -0.42, "RPBE": -0.58, "PBEsol": -0.39}, "initial-state_part_in_r²SCAN_eV": 1.97, "final-state_part_in_r²SCAN_eV": -2.39}], "in_r²SCAN": {"bader_charge_without_and_with_the_hole_e": [-1.18, -0.74], "species'_gain_of_bader_electrons_with_the_hole": 0.54, "correction_for_the_hole's_images_already_included_eV": -0.02}}, {"line": "C 1s", "atom": "C3", "which_is": "C in Ti(OMe)4, bonded to 3 H and O", "atoms_like_it_with_itself": 4, "bond_lengths_ang": {"H": [1.09, 1.09, 1.1], "O": [1.41]}, "height_over_the_clean_face's_outermost_heavy_atom_ang": 4.8, "doubt": "With a hole in every cell the work function is under 2 eV, so the species probably draws too many electrons. In one such test, putting the holes twice as far apart cut those by 30%, and the line by 0.11 eV. The hole draws much of an electron from the slab, although it lies over 4 Å above the surface. That state may be weak in a spectrum, whose main line would then lie higher.", "binding_energy_eV": {"r²SCAN": 286.91, "RPBE": 286.85, "PBEsol": 286.77}, "shifts": [{"from": "free Ti(OMe)4's C bonded to 3 H and O", "eV": {"r²SCAN": -0.19, "RPBE": -0.37, "PBEsol": -0.2}, "initial-state_part_in_r²SCAN_eV": 1.34, "final-state_part_in_r²SCAN_eV": -1.53}], "in_r²SCAN": {"bader_charge_without_and_with_the_hole_e": [0.48, -0.59], "species'_gain_of_bader_electrons_with_the_hole": 0.69, "range_of_the_like_atoms'_initial-state_shifts_from_this_one_eV": [0.0, 0.08], "correction_for_the_hole's_images_already_included_eV": -0.17}}, {"line": "O 1s", "atom": "O4", "which_is": "O in Ti(OMe)4, bonded to C and Ti", "atoms_like_it_with_itself": 2, "bond_lengths_ang": {"C": [1.41], "Ti": [1.81]}, "height_over_the_clean_face's_outermost_heavy_atom_ang": 4.5, "doubt": "With a hole in every cell the work function is under 2 eV, so the species probably draws too many electrons. In one such test, putting the holes twice as far apart cut those by 30%, and the line by 0.11 eV. The hole draws much of an electron from the slab, although it lies over 4 Å above the surface. That state may be weak in a spectrum, whose main line would then lie higher.", "binding_energy_eV": {"r²SCAN": 531.69, "RPBE": 531.66, "PBEsol": 531.74}, "shifts": [{"from": "free Ti(OMe)4's O bonded to C and Ti", "eV": {"r²SCAN": -0.35, "RPBE": -0.5, "PBEsol": -0.34}, "initial-state_part_in_r²SCAN_eV": 1.5, "final-state_part_in_r²SCAN_eV": -1.85}], "in_r²SCAN": {"bader_charge_without_and_with_the_hole_e": [-1.11, -0.69], "species'_gain_of_bader_electrons_with_the_hole": 0.68, "range_of_the_like_atoms'_initial-state_shifts_from_this_one_eV": [0.0, 0.24], "correction_for_the_hole's_images_already_included_eV": -0.16}}, {"line": "Cu 2p3/2", "atom": "Cu5", "which_is": "surface Cu bonded to 9 Cu, and to O of the species", "atoms_like_it_with_itself": 2, "bond_lengths_ang": {"Cu": "2.52 to 2.59", "species O": [2.11]}, "height_over_the_clean_face's_outermost_heavy_atom_ang": 0.1, "binding_energy_eV": {"r²SCAN": 932.52, "RPBE": 932.53, "PBEsol": 932.53}, "shifts": [{"from": "the substrate's own line", "eV": {"r²SCAN": -0.28, "RPBE": -0.28, "PBEsol": -0.28}, "initial-state_part_in_r²SCAN_eV": -0.22, "final-state_part_in_r²SCAN_eV": -0.06}], "in_r²SCAN": {"bader_charge_without_and_with_the_hole_e": [0.12, 0.63], "correction_for_the_hole's_images_already_included_eV": 0.0}}, {"line": "Cu 2p3/2", "atom": "Cu6", "which_is": "surface Cu bonded to 9 Cu, and to Ti of the species", "atoms_like_it_with_itself": 1, "bond_lengths_ang": {"Cu": "2.48 to 2.55", "species Ti": [3.17]}, "height_over_the_clean_face's_outermost_heavy_atom_ang": 0.0, "binding_energy_eV": {"r²SCAN": 932.62, "RPBE": 932.62, "PBEsol": 932.6}, "shifts": [{"from": "the substrate's own line", "eV": {"r²SCAN": -0.19, "RPBE": -0.19, "PBEsol": -0.21}, "initial-state_part_in_r²SCAN_eV": -0.29, "final-state_part_in_r²SCAN_eV": 0.1}], "in_r²SCAN": {"bader_charge_without_and_with_the_hole_e": [-0.08, 0.39], "correction_for_the_hole's_images_already_included_eV": 0.0}}], "agreement_of_the_functionals": {"shifts_whose_sign_they_agree_on": 6, "shifts_whose_sign_they_disagree_on": 0, "their_mean_span": "0.15 eV, or 30% of the shifts' mean size"}, "clean_face's_top_atoms'_binding_energies_in_r²SCAN_eV": ["Cu bonded to 9 Cu, 0.0 Å deep: 932.48", "Cu bonded to 12 Cu, 2.0 Å deep: 932.77"], "structure": {"about": "In Å, with z along the outward normal. The atoms with lines are numbered, and the rest of the species and the slab's nearest atoms follow.", "cell_ang": [[10.07, 0.0, 0.0], [-5.035, 8.721, 0.0], [0.0, 0.0, 22.0]], "atoms": ["Ti1 0.00 0.00 0.00", "O2 -1.50 0.94 -0.60", "C3 -1.82 -1.01 1.99", "O4 -0.61 -0.34 1.67", "Cu5 -1.30 0.74 -2.69", "Cu6 1.24 0.71 -2.82", "C 0.52 -2.93 0.08", "O 0.07 -1.76 -0.60", "H 1.51 -3.21 -0.28", "H 0.56 -2.74 1.16", "H -0.17 -3.75 -0.12", "C -2.29 1.90 0.08", "H -2.00 2.91 -0.24", "H -2.15 1.81 1.16", "H -3.34 1.74 -0.17", "H -2.13 -0.73 3.00", "H -1.67 -2.09 1.95", "H -2.61 -0.74 1.28", "C 2.72 1.56 0.41", "O 1.52 0.87 0.28", "H 2.95 1.68 1.48", "H 2.65 2.54 -0.07", "H 3.53 1.00 -0.07", "Cu 0.00 -1.50 -2.69", "Cu -0.03 1.43 -4.82", "Cu 1.24 -0.76 -4.83", "Cu 2.50 1.43 -4.86", "Cu 3.75 0.71 -2.83", "Cu 2.50 2.89 -2.83", "Cu -2.55 2.92 -2.87", "Cu 2.52 -1.47 -2.84", "Cu -0.01 2.92 -2.84", "Cu -3.83 0.71 -2.85", "Cu -1.25 -0.74 -4.78", "Cu -2.51 1.42 -4.83", "Cu -2.57 -1.49 -2.83", "Cu -3.78 5.05 -2.87", "Cu 3.74 5.05 -2.85", "Cu 5.01 2.89 -2.84", "Cu -1.27 5.08 -2.82", "Cu 1.25 3.61 -4.86", "Cu 3.77 -0.75 -4.86"]}, "run_times": ["the ground state of a slab in VASP, in PBEsol and then RPBE and then r²SCAN (85 atoms): 2,394 s on 16 vCPUs (AMD EPYC).", "a core hole of a slab in VASP, in PBEsol and then RPBE and then r²SCAN, 6 runs (85 atoms): 1,921 to 3,971 s each on 16 vCPUs (AMD EPYC, Intel Xeon)."]}